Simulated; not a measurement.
{"formula": "Nd3Ni6Si2", "space_group": "Im-3m", "property": "Bader charges", "method": {"name": "r²SCAN, with Bader's analysis of the density", "program": "our DFT code", "known_error": "In our tests on ten compounds of lanthanides with 4f in the core, our DFT code's charge on the lanthanide was 0.03 to 0.08 e higher than VASP's, and no other element's differed by more."}, "notes": ["A Bader charge is not an oxidation state: in a salt it's usually smaller, and in an alloy it also counts how the atoms share the space.", "Our own script averages the atoms' charges, and gives any maximum of the density on a bond between two like atoms of a non-metal or metalloid to those atoms.", "Electrons between the atoms, as in an electride, count as an atom's unless the density has a maximum there.", "The remaining notes are on the crystal's structure and ground state.", "Nd is calculated as trivalent, with its 4f electrons held in the core, so their moment and levels are left out. Its PAW file is pslibrary's, regenerated with an added f projector that was set by agreement with VASP."], "values": {"mean_charges_e": {"Nd": 1.26, "Ni": -0.45, "Si": -0.49}, "mean_basin_volumes_Å3": {"Nd": 19.4, "Ni": 13.7, "Si": 17.0}, "electrons_outside_the_atoms_per_formula_unit": 0.11}, "structure": {"cell": {"a": 8.892}, "sites": [["Nd", "12e", 0.2869, 0, 0], ["Ni", "24h", 0, 0.3293, 0.3293], ["Si", "8c", 0.25, 0.25, 0.25]], "relaxed_in": "r²SCAN", "starting_structure": "a calculated one from the Materials Project"}, "ground_state": {"method": "r²SCAN", "program": "our DFT code", "energy_above_hull_meV_per_atom": 33, "magnetic_order_without_4f_moments": "none"}, "notes_on_the_results": {"notes": ["The density has maxima away from the nuclei, whose 0.11 electrons per formula unit belong to no atom."]}, "run_times": {"this_property": ["Our DFT code, r²SCAN single point with Bader charges (22 atoms, 7×7×7 k-mesh): 69 s on 4 vCPUs (AMD EPYC)."]}}